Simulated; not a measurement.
{"formula": "Co2TaTe2", "space_group": "Pnma", "property": "relaxed structure and formation energy", "method": {"name": "r²SCAN+rVV10", "program": "dft", "known_error": "On layered crystals in our tests, it missed measured formation enthalpies by 0.08 eV per atom and volumes by 1.9% on average. Its competing phases and elements may have used any of our builds. Put on one zero, their energies agreed within 0.13 meV per atom in nine of ten, but about one magnetic run in fifty ended in another state."}, "notes": ["The values with spin–orbit coupling rest on a further run, with no atom moved and the spins started along c. All the others leave it out.", "The hull is built from a list of measured and predicted phases of these elements, in the same method. Most of those were relaxed by a learned potential and then loosely by DFT, which in a few left the potential's cell as it was.", "In our tests the cohesive energies of 22 transition metals missed by 0.4 eV per atom on average, and a compound carries its elements' errors in proportion.", "The states at the Fermi level are averaged over about 0.1 eV.", "A label such as Co1 counts that element's sites, in the structure's order.", "The formation energy is relative to ferromagnetic fcc Co (lower in r²SCAN+rVV10 than its usual form), bcc Ta and trigonal Te.", "The relaxed crystal is itself among the listed phases, one from the Materials Project.", "r²SCAN+rVV10 can give a metal moments that are too large, or that the real one lacks, and can choose the wrong order.", "r²SCAN puts the magnetic metals Cr, Fe and Co too low in energy beside many of their compounds, so this crystal's energy above the hull may be too high."], "structure": {"cell": {"a": 18.21, "b": 6.601, "c": 6.58}, "sites": [["Co", "8d", 0.1844, 0.0345, 0.0409], ["Co", "8d", 0.1845, 0.0355, 0.6552], ["Ta", "4c", 0.2342, 0.25, 0.3477], ["Ta", "4c", 0.2775, 0.25, 0.8484], ["Te", "4c", 0.0893, 0.25, 0.8491], ["Te", "4c", 0.3887, 0.25, 0.346], ["Te", "8d", 0.0978, 0.006, 0.3482]], "relaxed_in": "r²SCAN+rVV10", "before_relaxation": {"source": "a calculated one from the Materials Project", "space_group": "Pnma", "cell": {"a": 18.682, "b": 6.54, "c": 6.504}, "sites": [["Co", "8d", 0.1843, 0.038, 0.0448], ["Co", "8d", 0.1842, 0.0383, 0.6546], ["Ta", "4c", 0.2361, 0.25, 0.3497], ["Ta", "4c", 0.2749, 0.25, 0.8495], ["Te", "4c", 0.0952, 0.25, 0.8503], ["Te", "4c", 0.3852, 0.25, 0.3486], ["Te", "8d", 0.1004, 0.0017, 0.3495]]}}, "values": {"formation_energy_eV_per_atom": -0.258, "energy_above_hull_meV_per_atom": 52, "cohesive_energy_eV_per_atom": 4.92, "band_gap_eV": 0.0, "states_at_fermi_level_per_eV_per_atom": 0.29, "unenhanced_sommerfeld_coefficient_mJ_per_K2_per_mol_of_atoms": 0.69, "density_g_per_cm3": 9.31, "volume_Å3_per_atom": 19.77, "magnetic_order": "antiferromagnetic", "kind_of_order_is_decided_in_this_method": true, "net_moment_μB_per_formula_unit": 0.0, "formation_energy_with_spin_orbit_eV_per_atom": -0.254, "band_gap_with_spin_orbit_eV": 0.0, "states_at_fermi_level_with_spin_orbit_per_eV_per_atom": 0.3, "dimensions_of_bonding": 2, "is_polar": false, "nearest_neighbours_Å": {"Co–Co": 2.54, "Co–Ta": 2.55, "Co–Te": 2.57}, "neighbours": {"Co1 and Co2": "3 Co at 2.54 to 2.85 Å, 4 Ta at 2.55 to 2.85 Å and 3 Te at 2.57 to 2.63 Å", "Ta1": "8 Co (4 at 2.63 and 4 at 2.71 Å), 3 Te (1 at 2.81 and 2 at 2.96 Å) and 4 Ta (2 at 3.31, 1 at 3.38 and 1 at 3.39 Å)", "Ta2": "8 Co (4 at 2.55 and 4 at 2.85 Å), 2 Te at 2.83 Å and 4 Ta (2 at 3.31, 1 at 3.38 and 1 at 3.39 Å) [1 more Te at 3.43 Å]", "Te1": "4 Co (2 at 2.57 and 2 at 2.58 Å)", "Te2": "4 Co at 2.63 Å and 1 Ta at 2.81 Å", "Te3": "2 Co at 2.57 Å (104° apart) and 2 Ta at 2.83 and 2.96 Å"}, "lowest_mixture_of_other_formulas": [{"formula": "CoTaTe2", "space_group": "P3m1", "share_of_atoms": 0.8, "formation_energy_eV_per_atom": -0.388, "structure_is_from": "Alexandria"}, {"formula": "Co", "share_of_atoms": 0.2}], "energy_above_that_mixture_meV_per_atom": 52}, "notes_on_the_results": {"notes": ["DFT reaches this structure both by itself and after a learned potential has taken the relaxation's first steps. No distortion of lower symmetry was looked for, except any that an order of spins or orbitals brings, so the crystal may be unstable against one.", "Through its 3 Te, each Co shares an edge with 1 Co, and corners with 5 Co (Co–Te–Co 67 to 119°) and 3 Ta. Through its 3 Te, Ta1 shares corners with 8 Co and 2 Ta (Ta–Te–Ta 70°). Through its 2 Te, Ta2 shares corners with 4 Co and 2 Ta (Ta–Te–Ta 70°).", "The strongest bonds, judged by their lengths, form layers, and the shortest contact between those is Te–Te at 4.02 Å.", "The CoTaTe₂ in the mixture lies 83 meV per atom below a measured form, which is in space group P2_1/c (COD 4345766).", "Another structure of this formula, in space group Pnma too but with its atoms arranged differently, lies 7 meV per atom above the crystal."]}, "run_times": {"relaxation_and_ground_state": ["The learned potential PET-OMat, first guess at the structure, which DFT may not use (40 atoms): 21 s on 4 vCPUs (Intel Xeon).", "r²SCAN+rVV10 single point, 91 runs: from 26 s (40 atoms, 12 k-points, spin-polarised) to 18 min (40 atoms, 60 k-points, spin-polarised, light settings) on 16 vCPUs (AMD EPYC), summing to 5.9 h.", "r²SCAN+rVV10 relaxation, 14 runs (40 atoms): from 73 s (18 k-points, spin-polarised, 6 steps) to 8.0 min (120 k-points, spin-polarised, 4 steps) on 16 vCPUs (AMD EPYC), summing to 51 min.", "r²SCAN+rVV10 relaxation, with its SCF unconverged (40 atoms, 18 k-points, spin-polarised): 6.8 min on 16 vCPUs (AMD EPYC).", "r²SCAN+rVV10 relaxation (40 atoms, 18 k-points, spin-polarised, 7 steps): 68 min on 16 vCPUs (AMD EPYC).", "r²SCAN+rVV10 single point (40 atoms, 60 k-points, spin-polarised, light settings): 2.9 min on 16 vCPUs (AMD EPYC).", "r²SCAN+rVV10 single point with band energies (40 atoms, 120 k-points, bands at 112 k-points, spin-polarised): 4.4 min on 16 vCPUs (AMD EPYC).", "r²SCAN+rVV10 single point with density of states (40 atoms, 36 k-points, 288-point k-mesh for the density of states, spin-polarised): 2.8 min on 16 vCPUs (AMD EPYC).", "r²SCAN+rVV10+SOC single point with density of states (40 atoms, 36 k-points, 288-point k-mesh for the density of states): 8.4 min on 16 vCPUs (AMD EPYC).", "Together these used 134 vCPU-hours."]}}